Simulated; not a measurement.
{"property": "capture of carriers at a defect's level", "host": "α-Al₂O₃", "formula": "Al2O3", "space_group": "R-3c", "defect": "La on a site of Al next to Y on a site of Al", "symbol": "La_Al–Y_Al", "level": "(-1/-2)", "series": ["Capture at the levels of La_Al–Y_Al in α-Al₂O₃", "Capture at the (-1/-2) level of La_Al in α-Al₂O₃, alone and with a neighbouring defect", "Capture at the (-1/-2) level of Y_Al in α-Al₂O₃, alone and with a neighbouring defect"], "method": "Every value is calculated by DFT, and not measured, in our plane-wave PAW DFT code. Each is under its method's name: the screened hybrid HSE06; DD-r²SCAN, which is r²SCAN with a share of 1/ε∞ = 0.322 of unscreened exact exchange; the middle-range hybrid HISS; or plain r²SCAN, whose gap is too narrow. The cell has 190 sites, on r²SCAN's lattice, with one mean-value k-point and smooth cutoffs centred on 510 eV (HSE06 and HISS) and 540 eV (DD-r²SCAN and r²SCAN). Each charge's start came from a search of many sites, shapes and spins in r²SCAN and HSE06, on an earlier build. HSE06 relaxed those starts. To find two states that a downhill path joins, one charge's structure is then given the other charge and relaxed. Each method relaxed both states at those spins, and followed each along the line through the minima, with closed shells kept unpolarised. Lower electronic states were searched for at both minima's structures, and not at the other points. The points take a looser SCF tolerance than the default, which moved a test's energy by under 0.2 meV. Where the carrier leaves its orbital on the defect, the difference of the two curves is extended as a straight line. Levels have Kumagai and Oba's correction (Phys. Rev. B 89, 195205), and count from that method's own band edges. The ions beyond the cell are added, as a second vibration that a point charge displaces, to the relaxation energies, Huang–Rhys factors, light, barriers and cross-sections. Cross-sections follow Alkauskas, Yan and Van de Walle (Phys. Rev. B 90, 075202), on each method's anharmonic curves. All take HSE06's electron–phonon coupling with the bands within 26 meV of the edge, uncorrected for the cell's charge, and a point charge's Sommerfeld factor at HSE06's harmonic mean mass. That analysis is by our own code. There is no spin–orbit coupling, dispersion term, vibrational entropy or narrowing of the gap by vibrations.", "lab_check": {"result": "This kind missed most of the marks that were set before it was compared with measurements. Only its levels passed. The figures are HSE06's, mostly for Si, Ge and GaN, and no gate oxide or silicon nitride was checked.", "levels": "Passed in HSE06 and DD-r²SCAN, and missed in the other two. 55 of 57 were found, and missed by 0.13 eV on average (10% of the gap), and by up to 0.67. DD-r²SCAN's missed by 0.13, HISS's by 0.18 and r²SCAN's by 0.28. Differences within a host missed by 0.14 eV, which is 90% of their mean size, though those over 0.2 eV had the right sign in 93% of pairs. The only three in oxides (Ga₂O₃ and ZnO) were all about 0.4 eV too shallow (34 to 71% of their depth). HSE06's gaps of GaN and AlN are 8% too narrow, and the other hybrids' 5 to 16% too wide. Oxides' gaps may be further off.", "relaxation_energies": "Missed. 20 were too large by 0.17 eV on average (53% of the measured mean), as an offset and not a factor, and the other hybrids' were larger still. In GaN about 0.07 eV of that comes from how the measured ones are defined. Changes within a host were good to 28%, and those over 0.1 eV had the right sign in 96% of pairs. Ten phonon energies were 37% too low, largely as they leave out the ions beyond the cell.", "light": "Missed. All 16 energies were too low, by 0.45 eV on average (17%; DD-r²SCAN's missed by 12% and HISS's by 11%) and by up to 1.3 in ZnO, though changes over 0.2 eV within a host all had the right sign. Ten widths in GaN were within 11% on average, but their order was unreliable.", "cross_sections": "Missed badly. 30 of 44 got a value. The 16 that release under three times their relaxation energy were off by a median factor of 10, and by up to 10⁵. The other 14 were off by a median factor of about 6,000, and by up to 10¹⁰ or more, nearly all too low, as were all 7 at attractive centres.", "barriers": "Missed. The cross-sections' own had a value for only 11, which missed by 0.02 eV on average, or as much as their size. Of the 16 classical barriers on the curves, 8 were under 0.1 eV, and the rest were 0.12 to 2.3 eV. So a high barrier or a small cross-section here doesn't show that the real capture is slow."}, "known_error": "A random sample, of 69 levels of 25 defects, was repeated in HSE06 in a cell about twice as large, at one k-point. In gaps over 2 eV the levels moved by 0.3% of the gap on average, the relaxation energies by 1.5% of their mean and the barriers by 5% of theirs. In narrower gaps those were 1.3%, 7% and 27%, the last mostly in a few cases. Cross-sections typically moved under twofold, but at worst by over 10⁵ (in Ge). By the later, fuller set of those repeats, about one in nine distances between the minima, and one in seven Huang–Rhys factors, moved by 10% or more. Searching 26 crossings in all coordinates changed their barriers by about 20% of their mean, and lowered 5 by over 0.1 eV. In a small cell, VASP's HSE06 repeated 172 sums of the two relaxation energies to 0.3% of their mean in the wider gaps, and to 0.5% in the narrower. In one more it ended in another electronic state, and was 55% higher. A barrier that rests on an extended curve is rough. Searching 61 defects again, with three times the random moves, found a lower state at 7 of their 183 stable charges (4%).", "definitions": "Q is the mass-weighted distance along the straight line from the higher charge's minimum (x = 0) to the lower's (x = 1). A charge's relaxation energy is its energy at the other's structure above its own minimum. Its phonon energy is from the cell's curvature along Q about that minimum, and its Huang–Rhys factor counts the phonons in its relaxation. A barrier on the curves is the least classical energy at which the two states meet, with the carrier at its band's edge. Tunnelling or a crossing off the line can make a real activation energy far lower, and a repulsive centre's field adds to it. Marcus's is (released − λ)²/4λ, for the mean relaxation energy λ, where the two are within twofold. A capture is inverted if it releases more than the final charge's relaxation energy. Light's energies are vertical ones, between the level and that band's edge. They're given where they lie in the gap and both charges keep the carrier on the defect, and don't show that it glows. A width is at half height, for a Gaussian. It takes one vibration along the line for all those in the cell, and so is narrower than they would give wherever soft and stiff ones both take part. A cross-section is for direct capture by many phonons alone, into one final structure, and is the coefficient over √(3kT/m), with the density-of-states mass. It leaves out capture through excited or hydrogen-like states, other vibrations, Auger capture and light, so a real one can be far larger. The carrier is taken to be in its band, though many oxides trap holes by themselves. A host's atom between the sites, with an empty site beside it, has sometimes just swung aside by about 1 Å, with its bonds whole. A small v is a vacancy.", "notes_with_values_in_HSE06_unless_they_name_another_method": ["Some of these results are doubtful; see the notes after them."], "band_gap_eV": {"HSE06": 8.11, "DD-r²SCAN": 10.15, "HISS": 9.45, "r²SCAN": 7.15}, "level_above_valence_band_eV": {"HSE06": 7.99, "DD-r²SCAN": 9.27, "HISS": 8.82, "r²SCAN": 7.3}, "distance_between_the_minima_u½Å": {"HSE06": 4.83, "DD-r²SCAN": 4.98, "HISS": 4.96, "r²SCAN": 4.71}, "longest_move_of_an_atom_Å": {"HSE06": 0.71, "DD-r²SCAN": 0.75, "HISS": 0.74, "r²SCAN": 0.68}, "part_of_each_relaxation_energy_from_ions_beyond_the_cell_eV": 0.39, "states": [{"charge": -1, "net_spin_μB": 1, "structure_in_HSE06": "One Y lies 0.35 Å from a 6-fold site of Al, with 7 O at 2.08 to 3.04 Å. One La lies 0.39 Å from a 6-fold site of Al, with 9 O at 2.18 to 3.06 Å. Those two atoms are 3.36 Å apart.", "relaxation_energy_eV": {"HSE06": 2.06, "DD-r²SCAN": 2.17, "HISS": 2.2, "r²SCAN": 1.96}, "phonon_energy_meV": {"HSE06": 41, "DD-r²SCAN": 43, "HISS": 43, "r²SCAN": 41}, "Huang_Rhys_factor": {"HSE06": 44.0, "DD-r²SCAN": 45.0, "HISS": 46.0, "r²SCAN": 42.0}}, {"charge": -2, "net_spin_μB": 0, "structure_in_HSE06": "One Y lies 0.33 Å from a 6-fold site of Al, with 7 O at 2.08 to 3.03 Å. One La lies 0.44 Å from a 6-fold site of Al, with 9 O at 2.17 to 3.03 Å. Those two atoms are 3.48 Å apart. Of the host's other atoms, these have drawn apart: Al–O from 1.97 to 2.71 Å.", "relaxation_is_a_rough_one_from_an_extended_curve_in": "HSE06", "relaxation_energy_eV": {"HSE06": 1.43, "DD-r²SCAN": 1.62, "HISS": 1.63, "r²SCAN": 1.18}, "phonon_energy_meV": {"HSE06": 40, "DD-r²SCAN": 41, "HISS": 41, "r²SCAN": 39}, "Huang_Rhys_factor": {"HSE06": 30.0, "DD-r²SCAN": 34.0, "HISS": 34.0, "r²SCAN": 24.0}}], "electron_capture": {"reaction": "La_Al–Y_Al(-1) + e⁻ → La_Al–Y_Al(-2)", "centre": "repulsive", "energy_released_eV": {"HSE06": 0.12, "DD-r²SCAN": 0.88, "HISS": 0.63, "r²SCAN": -0.15}, "Marcus's_barrier_eV": {"HSE06": 0.38, "DD-r²SCAN": 0.14, "HISS": 0.22, "r²SCAN": 0.47}, "absorbed_light_that_frees_the_carrier_eV": {"HSE06": 2.18, "DD-r²SCAN": 3.04, "HISS": 2.82, "r²SCAN": 1.81}, "direct_multiphonon_cross_section_at_300_K_cm²": {"HSE06": "under 1e-24", "DD-r²SCAN": 5.9e-20, "HISS": 4.9e-23, "r²SCAN": "under 1e-24"}, "in_HSE06": {"coupling_eV_per_u½Å": 0.11, "coupling_taken_at": "La_Al–Y_Al(-2)", "Sommerfeld_factor_at_300_K": 0.011}}, "hole_capture": {"reaction": "La_Al–Y_Al(-2) + h⁺ → La_Al–Y_Al(-1)", "centre": "attractive", "energy_released_eV": {"HSE06": 7.99, "DD-r²SCAN": 9.27, "HISS": 8.82, "r²SCAN": 7.3}, "barrier_on_the_curves_eV": {"HSE06": "over 2.5", "DD-r²SCAN": "over 2.5", "HISS": "over 2.5", "r²SCAN": "over 2.5"}, "Marcus's_barrier_eV": {"HSE06": "over 2.5", "DD-r²SCAN": "over 2.5", "HISS": "over 2.5", "r²SCAN": "over 2.5"}, "emitted_light_eV": {"HSE06": 5.93, "DD-r²SCAN": 7.1, "HISS": 6.62, "r²SCAN": 5.34}, "its_width_at_0_K_eV": {"HSE06": 0.68, "DD-r²SCAN": 0.68, "HISS": 0.69, "r²SCAN": 0.67}, "doubts_on_the_cross_section": "In HSE06 the capture releases over three times its relaxation energy, where one vibration gives far too little, and other routes usually take over. An attractive centre often captures much faster through its hydrogen-like states.", "direct_multiphonon_cross_section_at_300_K_cm²": {"HSE06": "under 1e-24", "DD-r²SCAN": "under 1e-24", "HISS": "under 1e-24", "r²SCAN": "under 1e-24"}, "in_HSE06": {"coupling_eV_per_u½Å": 0.012, "coupling_taken_at": "La_Al–Y_Al(-2)", "Sommerfeld_factor_at_300_K": 31.0}}, "agreement_between_methods": {"the_level_lies": {"in the gap's upper half": "HSE06, DD-r²SCAN and HISS", "outside the gap": "r²SCAN"}, "the_lower_barrier_on_the_curves_is": {"the electron's": "HSE06, DD-r²SCAN, HISS and r²SCAN"}, "the_electron's_capture_is": {"not inverted": "HSE06, DD-r²SCAN, HISS and r²SCAN"}, "the_hole's_capture_is": {"inverted": "HSE06, DD-r²SCAN, HISS and r²SCAN"}, "range_of_λ_among_the_hybrids_as_percent_of_its_mean": 9}, "atoms_in_HSE06": {"orbital_that_takes_the_carrier": "By Löwdin's projections at x = 0.5 and one k-point, which can make like atoms differ, it has 29% on Y1 (mostly d), 25% on La1 (mostly d), 12% on Al1 (mostly p) and 6% on O11 (mostly p), and 4% on the half of the atoms that is furthest from the defect.", "bonds_and_near_distances_that_change_most_Å_from_-1_to_-2": ["Al1–O12 2.005 → 2.714", "Al1–O13 1.875 → 2.398", "O11–La1 2.983 → 3.403", "Al1–O10 1.980 → 2.383", "O11–Y1 3.040 → 3.440", "O11–Al2 2.073 → 1.901"], "columns": "atom | place at x = 0, in Å from the defect's middle | move to x = 1, in Å | moments at x = 0 and 1, in μB | Bader charges likewise", "nearest_atoms": ["Y1 | -0.01 1.27 1.10 | 0.02 0.01 0.03 | 0.31 0.00 | 1.92 1.96", "La1 | 0.01 -1.27 -1.10 | 0.00 -0.07 -0.06 | 0.28 0.00 | 1.83 1.92", "O1 | 1.14 -0.44 0.78 | -0.04 -0.03 0.00 | 0.04 0.00 | -1.60 -1.61", "O2 | 1.05 3.00 0.55 | 0.02 0.02 0.02 | 0.00 0.00 | -1.66 -1.67", "O3 | -2.03 1.55 0.57 | 0.01 -0.03 -0.02 | 0.03 0.00 | -1.69 -1.67", "O4 | -1.25 0.40 -1.71 | -0.13 -0.12 0.00 | 0.07 0.00 | -1.69 -1.69", "O5 | 2.12 -1.28 -1.61 | -0.01 0.04 -0.02 | 0.01 0.00 | -1.66 -1.65", "O6 | -0.96 -3.20 -1.57 | -0.04 -0.04 -0.02 | 0.01 0.00 | -1.66 -1.65", "O7 | -0.73 0.00 2.85 | 0.00 -0.01 0.02 | 0.00 0.00 | -1.68 -1.68", "O8 | 1.52 1.41 2.85 | 0.01 0.01 0.01 | 0.01 0.00 | -1.69 -1.69", "O9 | -0.83 2.66 2.82 | 0.00 0.01 0.01 | 0.01 0.00 | -1.69 -1.69", "O10 | 0.70 0.08 -3.63 | 0.01 -0.04 0.00 | 0.00 0.00 | -1.72 -1.71", "O11 | 1.58 1.23 -1.49 | 0.40 0.15 -0.20 | 0.01 0.00 | -1.72 -1.79", "Al1 | -0.04 1.49 -2.46 | 0.15 -0.09 0.69 | 0.02 0.00 | 2.58 1.65", "Al2 | 2.45 -0.02 -2.90 | 0.00 0.04 -0.04 | 0.00 0.00 | 2.58 2.59", "O12 | -1.50 1.43 -3.84 | -0.10 -0.03 -0.05 | 0.00 0.00 | -1.72 -1.71", "O13 | 0.70 2.65 -3.74 | 0.01 0.00 0.00 | 0.00 0.00 | -1.73 -1.72", "Al3 | -0.06 1.39 -5.09 | 0.00 -0.01 0.19 | 0.00 0.00 | 2.58 2.59"]}, "curves_in_HSE06": {"columns": "x | Q in u½Å | the cell's energy in eV above its own minimum, of La_Al–Y_Al(-1) | of La_Al–Y_Al(-2). Brackets mark a point that the curve leaves out, as one charge's electrons are changing their state there or before it, and a dash one that wasn't obtained.", "points": ["-0.59 | -2.85 | 2.634 | (3.678)", "-0.45 | -2.18 | 1.426 | (2.476)", "-0.31 | -1.50 | 0.619 | (1.668)", "-0.20 | -0.99 | 0.248 | (1.289)", "0.00 | 0.00 | 0.000 | (0.983)", "0.17 | 0.80 | 0.109 | 0.957", "0.33 | 1.61 | 0.302 | 0.904", "0.50 | 2.41 | 0.471 | 0.695", "0.67 | 3.22 | 0.700 | 0.383", "0.83 | 4.02 | 1.080 | 0.111", "1.00 | 4.83 | 1.668 | 0.000", "1.19 | 5.76 | 2.656 | 0.181", "1.35 | 6.50 | 3.699 | 0.617", "1.51 | 7.30 | 5.089 | 1.410", "1.69 | 8.14 | 6.818 | 2.605"]}, "host_crystal": {"primitive_cell_Å": ["-4.7596 0.0000 0.0000", "2.3798 -4.1219 0.0000", "-2.3798 1.3740 4.3321"], "supercell_matrix": [[-2, -3, -1], [0, 2, -1], [3, 0, -1]], "nearest_image_Å": 12.7, "means_over_directions_in_r²SCAN": {"optical_permittivity": 3.1, "static_permittivity": 10.1, "mean_longitudinal_optical_phonon_meV": 108}, "masses_of_one_band_and_valley_in_HSE06": {"electron": {"density_of_states": 0.38, "harmonic_mean": 0.38}, "hole": {"density_of_states": 2.1, "harmonic_mean": 0.9}}}, "notes_on_the_results": {"notes_with_values_in_HSE06_unless_they_name_another_method": ["At the other charge's structure La_Al–Y_Al(-2) has a lower electronic state than the one whose values are given: by 0.15 eV in r²SCAN (net spin 0 μB).", "In HSE06, DD-r²SCAN, HISS and r²SCAN an atom moves by over 0.6 Å, so one straight vibration describes the change only roughly.", "In r²SCAN the level lies outside the gap, so one of the two charges would give up its carrier to a band.", "In r²SCAN the relaxation energy of La_Al–Y_Al(-2) is from a calculated point that the curves leave out, where the carrier has partly spread. The extended curve passes above it, at 1.36 eV, since the spreading lowers that point and the extension can overshoot."]}, "run_times": ["HSE06 relaxation and search for lower electronic states in our DFT code, 3 runs (190 atoms): 24 to 31 s each on one H100.", "HSE06 in our DFT code: both charges' relaxations, the points of both curves, and the searches for lower electronic states (190 atoms): 234 s on one H100.", "HSE06 relaxation of the perfect supercell, and band edges in the primitive cell, in our DFT code (190 atoms): 22 s on one H200.", "HSE06 electron–phonon couplings with the band edges in our DFT code (190 atoms): 48 s on one H100.", "DD-r²SCAN in our DFT code: both charges' relaxations, the points of both curves, and the searches for lower electronic states (190 atoms): 312 s on one H100.", "DD-r²SCAN relaxation of the perfect supercell, and band edges in the primitive cell, in our DFT code (190 atoms): 14 s on one H200.", "HISS in our DFT code: both charges' relaxations, the points of both curves, and the searches for lower electronic states (190 atoms): 323 s on one H100.", "HISS relaxation of the perfect supercell, and band edges in the primitive cell, in our DFT code (190 atoms): 28 s on one H200.", "r²SCAN in our DFT code: both charges' relaxations, the points of both curves, and the searches for lower electronic states (190 atoms): 1,132 s on 32 vCPUs (AMD EPYC 9755).", "r²SCAN relaxation of the perfect supercell, and band edges in the primitive cell, in our DFT code (190 atoms): 12 s on 32 vCPUs (AMD EPYC)."]}